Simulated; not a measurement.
{"formula": "KCuTeSe3", "space_group": "P2_1/m", "property": "plasma frequency and Fermi velocity", "method": {"name": "r²SCAN+rVV10", "program": "The DFT code and BoltzTraP2 26.3.1", "known_error": "In our tests on 28 metals, its plasma frequencies missed the measured ones by 13% in the median and were mostly too high, most of all in the magnets Fe and FeSn, at 1.7 and 2.6 times the measured."}, "notes": ["BoltzTraP2 interpolated the bands from 9982 irreducible k-points. The sums over the Fermi surface are at 300 K, without spin–orbit coupling. The plasma frequency is Drude's, unscreened. All electrons are taken to have one mean free path λ, which isn't calculated. Correlations that make electrons heavier are left out.", "The remaining notes are on the crystal's structure and ground state.", "r²SCAN+rVV10 puts Cu's and Ag's filled d levels too high, so such a compound's gap is typically 0.6 to 1.1 eV too narrow, and can close."], "caution": "Some of these results are doubtful; see the notes after them.", "values": {"plasma_frequency_eV": 0.99, "rms_fermi_velocity_1e5_m_per_s": 2.3, "resistivity_times_mean_free_path_1e-16_ohm_m2": 151, "lowest_plasma_frequency_eV": 0.2, "highest_plasma_frequency_eV": 1.57, "resistivity_times_mean_free_path_along_best_axis_1e-16_ohm_m2": 61.0, "resistivity_times_mean_free_path_along_worst_axis_1e-16_ohm_m2": null}, "structure": {"cell": {"a": 9.023, "b": 4.042, "c": 9.156, "beta": 107.26}, "sites": [["K", "2e", 0.1973, 0.25, 0.2473], ["Cu", "2e", 0.069, 0.25, 0.5759], ["Te", "2e", 0.6721, 0.25, 0.1588], ["Se", "2e", 0.1183, 0.25, 0.8626], ["Se", "2e", 0.5372, 0.25, 0.822], ["Se", "2e", 0.7879, 0.25, 0.4672]], "relaxed_in": "r²SCAN+rVV10", "starting_structure": "a calculated one from the Alexandria database"}, "ground_state": {"method": "r²SCAN+rVV10", "program": "dft", "energy_above_hull_meV_per_atom": 46, "magnetic_order": "none"}, "notes_on_the_results": {"notes": ["The plasma frequency is 1.57 eV along b, 0.64 along a and 0.20 normal to the ab plane, with a root mean square of 0.99. On their own k-mesh, these sums have 0.19 states per eV and atom at the Fermi level.", "The resistivity times λ is 61.0 × 10⁻¹⁶ Ω m² along b, 317 along a and 2700 normal to the ab plane, with a harmonic mean of 151. A product of over 999 isn't given as a value, since it is only rough, and the k-mesh's noise can make it far too low.", "These figures aren't quite converged: between the two densest k-meshes that were used, the lowest, the middle and the highest plasma frequency differ by 0.01, 0.00 and 0.06 eV, and their root mean square by 3%.", "In this method it has few carriers, whose number rests on a slight overlap of the bands, so these figures are only rough."]}, "run_times": {"this_property": ["r²SCAN+rVV10 single point with band energies, 19 runs (12 atoms, 144 k-points): from 22 s (bands at 320 k-points) to 2.7 min (bands at 1,209 k-points) on 16 vCPUs, summing to 23 min.", "BoltzTraP2, band interpolation and Boltzmann transport, 4 runs (12 atoms, 4 bands): from 2 s (72 irreducible k-points) to 7 s (1,314 irreducible k-points) on 4 vCPUs (Intel Xeon), summing to 13 s.", "BoltzTraP2, band interpolation and Boltzmann transport, 2 runs (12 atoms, 4 bands): 34 s (3,625 irreducible k-points) and 3.7 min (9,982 irreducible k-points) on 32 vCPUs (AMD EPYC).", "Together these used 8.5 vCPU-hours."]}}